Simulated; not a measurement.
{"formula": "NaNO2", "space_group": "Imm2", "property": "the thermal expansion, the Grüneisen parameter, and the volume and bulk modulus when warm", "method": {"name": "quasi-harmonic phonons, starting from the crystal as relaxed in r²SCAN", "program": "The DFT code; the learned potential PET-OMAD; the learned potential PET-MAD; the learned potential PET-OMat", "settings": {"functional": "r2SCAN", "axes": false}, "run_in": "r²SCAN", "by_quantity": ["bulk modulus: r²SCAN, Reuss's bound at 300 K", "Grüneisen parameter: r²SCAN, quasi-harmonic to first order, at 300 K", "heat capacity: r²SCAN, quasi-harmonic to first order, at constant pressure, with the electrons' part, if any, at 300 K", "linear thermal expansion: r²SCAN, quasi-harmonic to first order, at 300 K; a mean over directions"], "in_general": "Phonons at a few wavevectors are calculated with the crystal pulled and pushed, after relaxing it in the chosen functional. Grüneisen's relation gives the expansion, at the volume of 0 K. Further anharmonicity and magnetic disorder are left out. For 50 simple crystals at 300 K, PBEsol and r²SCAN were typically 5–10% off measurement, and one time in ten a quarter off (Adachi, 2009; Corruccini and Gniewek, 1961; others). The DFT code gives the forces and stresses. Our own scripts take the compliance and the phonons by finite differences, and sum over the modes. Learned potentials, on structures that they relaxed, usually guide the choice of wavevectors and swelling.", "caveats": ["Learned potentials only chose its wavevectors and screened its stability.", "Here the full approximation takes each frequency as a straight line in the strain. In our test on seven cubic crystals, a fifth to a third of its rise over the first-order value came from that simplification.", "This first-order formula was chosen here over the full quasi-harmonic one because it matched measured expansions better, and this crystal may have been among those compared."]}, "caution": "Some of these results are doubtful; see the notes after them.", "values": {"mean_linear_thermal_expansion_at_300_K_by_r²SCAN_in_10⁻⁶/K": 41.6, "mean_linear_thermal_expansion_from_300_to_1000_K_by_r²SCAN_in_10⁻⁶/K": null, "mean_Grüneisen_parameter_at_300_K_by_r²SCAN": 1.41, "thermal_pressure_coefficient_at_300_K_by_r²SCAN_in_MPa/K": 3.3, "Reuss_bulk_modulus_at_300_K_by_r²SCAN_in_GPa": "23.3 (and 28.6 at 0 K without vibrations)", "heat_capacity_at_constant_pressure_at_300_K_by_r²SCAN_in_J/(K·mol_of_atoms)": 19.6, "volume_at_300_K_with_vibrations_by_r²SCAN_in_Å³_per_atom": "13.53 (and 12.96 without them)", "mean_linear_thermal_expansion_at_300_K_in_the_full_quasi-harmonic_approximation_by_r²SCAN_in_10⁻⁶/K": null, "share_of_the_positive_part_of_the_expansion_at_300_K_that_modes_with_a_negative_Grüneisen_parameter_cancel_by_r²SCAN_in_%": 4}, "structure": {"cell": {"a": 3.488, "b": 5.389, "c": 5.514}, "sites": [["Na", "2a", 0, 0, 0], ["N", "2a", 0, 0, 0.4639], ["O", "4d", 0, 0.1959, 0.5875]], "relaxed_in": "r²SCAN", "starting_structure": "a measured one from the Crystallography Open Database"}, "notes_on_the_results": {"notes": ["Thermal expansion, quasi-harmonic to first order, in the DFT code with r²SCAN. The phonons are frozen waves at 4 special wavevectors, in supercells of up to 8 atoms, with the crystal pulled and pushed by up to 0.8%. The wavevectors were chosen by the learned potentials PET-OMAD and PET-MAD, which give 59.0 and 41.8 × 10⁻⁶/K for the mean coefficient, on structures that the potentials relaxed and DFT didn't. In our tests such a set typically missed a denser one's mean coefficient by 1%, and one time in ten by 4%.", "At 300 K the mean linear coefficient is 41.6 × 10⁻⁶/K. The mean coefficient is 27.8 at 100 K, 38.8 at 200 K and 42.8 at 400 K. By 500 K its mean length has changed by over 1.7%, beyond which this first-order theory isn't trusted. At face value, and if the crystal stays solid, it gives 43.4 at 500 K, 44.0 at 700 K, 44.4 at 1000 K, 44.6 at 1300 K and an average of 43.6 from 300 to 1000 K, which isn't counted as a result. The modes and the stiffness are kept as at 0 K, so a real crystal's coefficient usually rises further when hot.", "At 300 K the coefficient is the mean Grüneisen parameter, 1.41, times the heat capacity, 2.34 J/(K cm³), over three times the bulk modulus, 26.4 GPa by Reuss's bound, all at the volume that zero-point motion gives at 0 K. The first two multiply to the thermal pressure coefficient, by which the pressure rises at fixed volume: 3.30 MPa/K. The full quasi-harmonic approximation, which lets the crystal soften as it swells, gives 58.3 × 10⁻⁶/K, which differs by over 15%, and so isn't counted as a result. In our test on alkali halides it was, in PBEsol, 30 to 60% above measurement, and in r²SCAN 10 to 25%, while the first-order value was within 10% in both. Here the full approximation takes each frequency as a straight line in the strain. In our test on seven cubic crystals, a fifth to a third of its rise over the first-order value came from that simplification.", "The lowest third of the modes, at 119 cm⁻¹ on average and with 59% of their kinetic energy on O, have a Grüneisen parameter of 1.19, and add 15.2 × 10⁻⁶/K to the mean coefficient. For the middle third (185 cm⁻¹, 49% on Na) those are 2.08 and 25.7, and for the highest (938 cm⁻¹, 53% on O) 0.16 and 0.7. In our test, a finer set of wavevectors typically moved such a parameter by under 0.1, but by up to 0.4, and a frequency by up to 6%. Modes with a negative Grüneisen parameter cancel 4% of what the rest adds.", "Zero-point motion changes the static crystal's volume by +1.78%, and warming to 300 K by a further +2.62%, which makes 13.53 Å³ per atom. That takes the bulk modulus from the static crystal's 28.6 GPa to 23.3. The heat capacity at 300 K is 18.6 J/(K·mol of atoms) at constant volume, and 19.6 at constant pressure.", "The calculated modes' frequencies follow, in cm⁻¹ at the volume of 0 K, with each one's Grüneisen parameter under an even pressure in brackets. At q = (0, 1/2, 1/2), which stands for 25.0% of the zone: 61 (−2.12), 120 (2.18), 124 (1.71), 148 (1.68), 168 (3.24), 169 (1.63), 185 (2.04), 233 (1.08), 244 (−0.09), 840 (0.13), 1318 (0.12), 1365 (0.09). At the zone-boundary point q = (0, 0, 1), which stands for 25.0% of the zone: 101 (1.54), 104 (0.12), 107 (2.74), 145 (0.55), 149 (1.34), 165 (2.48), 187 (2.63), 214 (2.11), 238 (0.20), 841 (0.13), 1314 (0.14), 1364 (0.08). At q = (1/2, 0, 1/2), which stands for 25.0% of the zone: 110 (2.33), 120 (2.55), 139 (0.32), 148 (1.85), 163 (1.74), 179 (1.58), 187 (2.90), 192 (1.74), 296 (0.33), 840 (0.13), 1247 (0.09), 1362 (0.08). At q = (1/2, 1/2, 0), which stands for 25.0% of the zone: 86 (0.69), 89 (0.51), 152 (1.05), 158 (0.65), 172 (1.70), 183 (2.79), 196 (2.82), 208 (2.06), 270 (0.30), 839 (0.12), 1269 (0.07), 1360 (0.08). Here q is in the reciprocal axes of the conventional cell.", "In DFT the crystal is stable at the wavevectors that were calculated, near the volume that zero-point motion gives it, and hasn't been tested elsewhere. It is stable throughout the zone in the learned potentials PET-OMAD, PET-MAD and PET-OMat, on structures that the potentials relaxed and DFT didn't. Left out are defects, melting and other changes of phase, and any anharmonicity beyond the modes' shift with strain."], "on_the_method": {"caveats": ["The wavevectors were chosen by the learned potentials PET-OMAD and PET-MAD, which give 59.0 and 41.8 × 10⁻⁶/K for the mean coefficient, on structures that the potentials relaxed and DFT didn't. In our tests such a set typically missed a denser one's mean coefficient by 1%, and one time in ten by 4%.", "The full quasi-harmonic approximation, which lets the crystal soften as it swells and here, as a simplification, takes each frequency as a straight line in the strain, gives 58.3 × 10⁻⁶/K, which differs by over 15%, and so isn't counted as a result. In our test on alkali halides it was, in PBEsol, 30 to 60% above measurement, and in r²SCAN 10 to 25%, while the first-order value was within 10% in both.", "For the middle third (185 cm⁻¹, 49% on Na) those are 2.08 and 25.7, and for the highest (938 cm⁻¹, 53% on O) 0.16 and 0.7. In our test, a finer set of wavevectors typically moved such a parameter by under 0.1, but by up to 0.4, and a frequency by up to 6%."]}}, "run_times": {"this_calculation": ["The learned potential PET-OMAD, relaxation, and quasi-harmonic phonons in supercells (4-atom unit cell): 35 s on 4 vCPUs (Intel Xeon).", "The learned potential PET-MAD, relaxation, and quasi-harmonic phonons in supercells (4-atom unit cell): 49 s on 4 vCPUs (Intel Xeon).", "The learned potential PET-OMat, relaxation, and quasi-harmonic phonons in supercells (4-atom unit cell): 25 s on 4 vCPUs (Intel Xeon).", "r²SCAN single point, 68 runs: from 3 s (4 atoms, 384 k-points) to 22 s (8 atoms, 168 k-points) on 4 vCPUs, summing to 13 min.", "Together these used 58 vCPU-minutes."]}}